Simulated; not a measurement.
{"reaction": "Ga(dmamp) → Ga + dmamp", "what": "Loss of dmamp from (1-dimethylamino-2-methyl-2-propoxo)gallium as a radical, in the gas", "ligands": {"dmamp": "1-dimethylamino-2-methyl-2-propoxo"}, "about": "Each species is calculated as one uncharged molecule in vacuum, in its lowest form found, whatever its form in a real solid, liquid or vapour. Molecules are chosen to fill series, and some have never been made.", "series": ["Loss of dmamp from M(dmamp) as a radical, in the gas", "Loss of X from GaX as a radical, in the gas"], "method": {"program": "The DFT code, in Gaussian basis sets, with all electrons and scalar relativity (X2C).", "structures": "Shapes, conformers and spins were searched with the learned potential OrbMol-v2. The lowest few of each spin were then relaxed in PBE0-D3(BJ), which also gave the harmonic vibrations. That used x2c-TZVPPall on C and H, and the energies' basis on other atoms.", "energies": "Single points on those structures, each with a search for lower electronic states, in x2c-TZVPPall (quadruple zeta from K on) with added diffuse functions, and with no counterpoise correction. Open shells are unrestricted, and so is a singlet where that lowers it. Each species has the spin that is lowest in ωB97M-V, which is the main method. ωB97M(2) is a double hybrid.", "CCSD(T)": "On restricted Hartree–Fock orbitals, in x2c-TZVPPall, plus MP2's change on going to x2c-QZVPPall with added diffuse functions. Hf to Hg instead have cc-pwCVTZ-PP and cc-pwCVQZ-PP, with core potentials. The valence is correlated, with any shells just under it, and the rest is frozen. It isn't extrapolated to a complete basis.", "thermal_terms": "An ideal gas at 1 bar, of rigid rotors with PBE0-D3(BJ)'s unscaled harmonic vibrations. The entropy of modes under about 100 cm⁻¹ is damped by Grimme's formula. Only one conformer counts, so entropies and free energies of floppy molecules are rough. All the methods share these terms, and the spin–orbit shift.", "charges_and_bond_orders": "Intrinsic charges and spin populations come from the DFT code's own form of intrinsic atomic orbitals, and bond orders are Wiberg–Mayer indices in similar orbitals.", "spin_orbit_coupling": "Only degenerate radicals' first-order lowering is counted, from their PBE0 orbitals, or for a free atom from the DFT code's built-in PBE atom."}, "check_against_measurements": "This reaction counts as unchecked, as the check had too few cases like it. On 36 measured main-group bond enthalpies (nearly all to H, halogens or alkyls, and none of them to Ga or In), ωB97M-V is off by a mean of 10 kJ/mol (3.1%), and passes the marks that were set beforehand.", "check_of_the_search": "Of 139 random reactions that were searched again, with 2.5 times the effort and other random starts, 0 of 263 species and 2 of 32 saddles came out over 4 kJ/mol lower. The largest fall in a barrier was 41 kJ/mol (13%). The reaction enthalpies moved by a mean of 0.1 kJ/mol (0.04%). That leaves out 1 whose repeat hadn't ended.", "doubts": ["Some of these results are doubtful; see the notes after them."], "products_less_reactants": {"enthalpy_at_298_K_kJ_per_mol": {"ωB97M-V": 424.5, "PBE0-D3(BJ)": 404.3, "r²SCAN-D4": 397.4, "ωB97M(2)": 437.9, "CCSD(T)": 442.6}, "agreement": "The 5 values agree on its sign. They span 45 kJ/mol, or 11% of ωB97M-V's.", "its_parts_kJ_per_mol": {"ωB97M-V electronic energy": 437.8, "spin–orbit shift": -7.1, "PBE0-D3(BJ) zero-point energy": -9.3, "heating to 298 K": 3.1}, "PBE0-D3(BJ)_entropy_at_298_K_J_per_mol_K": 140, "ωB97M-V_Gibbs_energy_at_1_bar_kJ_per_mol": {"298 K": 383, "500 K": 353, "700 K": 323}, "D3(BJ)_dispersion's_part_of_PBE0's_value_kJ_per_mol": 12.9}, "the_broken_bond_in_PBE0-D3(BJ)": {"ligand": "dmamp", "binds": "by 2 of its 2 possible donor atoms", "distances_Å": {"Ga–O": 1.853, "Ga–N": 2.421}, "sum_of_those_bonds'_orders": 1.15, "ligand's_intrinsic_charge_e": -0.31, "ligand's_Bader_charge_e": -0.65, "electronic_energy_to_part_the_unrelaxed_fragments_kJ_per_mol": 453, "their_relaxation_afterwards_kJ_per_mol": {"the rest": 0, "the ligand": -37}}, "ceilings_on_the_rate": {"method": "A rough ceiling, as no path was searched: the equilibrium constant, times the rate at which the two products would rejoin if every collision of hard spheres 5 Å across did so, and at most kT/h. A barrier to rejoining, a change of spin or the need to line up makes the real rate lower, perhaps by powers of ten. It's the forward rate alone, in the high-pressure limit, so a small molecule at a reactor's pressure can be far slower, and a surface far faster. The rates aren't checked against measurements, and an error of 10 kJ/mol changes one 8-fold at 300 °C. The methods share their entropies, whose error can be tenfold too, and isn't in the spread.", "200 °C": {"log10_of_the_rate_per_s": {"ωB97M-V": -29.7, "PBE0-D3(BJ)": -27.4, "r²SCAN-D4": -26.7, "ωB97M(2)": -31.2, "CCSD(T)": -31.7}, "spread_across_methods_in_powers_of_ten": 5.0, "in_ωB97M-V": {"set_by": "the products' parting", "ΔH_kJ_per_mol": 426, "log10_of_the_prefactor_of_exp(−ΔH/RT)_per_s": 17.4}}, "300 °C": {"log10_of_the_rate_per_s": {"ωB97M-V": -21.5, "PBE0-D3(BJ)": -19.6, "r²SCAN-D4": -19.0, "ωB97M(2)": -22.7, "CCSD(T)": -23.1}, "spread_across_methods_in_powers_of_ten": 4.1, "in_ωB97M-V": {"set_by": "the products' parting", "ΔH_kJ_per_mol": 427, "log10_of_the_prefactor_of_exp(−ΔH/RT)_per_s": 17.4}}, "400 °C": {"log10_of_the_rate_per_s": {"ωB97M-V": -15.7, "PBE0-D3(BJ)": -14.1, "r²SCAN-D4": -13.6, "ωB97M(2)": -16.7, "CCSD(T)": -17.1}, "spread_across_methods_in_powers_of_ten": 3.5, "in_ωB97M-V": {"set_by": "the products' parting", "ΔH_kJ_per_mol": 427, "log10_of_the_prefactor_of_exp(−ΔH/RT)_per_s": 17.5}}}, "species": [{"species": "Ga(dmamp)", "name": "(1-dimethylamino-2-methyl-2-propoxo)gallium", "formula": "C6H14GaNO", "spin": "singlet", "spins_tried": ["singlet", "triplet"], "starts_relaxed": {"by the learned potential": 30, "by DFT, until clearly higher": 4}, "in_PBE0-D3(BJ)": {"bonds_to_the_centre": [{"ligand": "dmamp", "count": 1, "binds": "by 2 of its 2 possible donor atoms", "distances_Å": {"Ga–O": 1.853, "Ga–N": 2.421}, "sum_of_those_bonds'_orders": 1.15, "ligand's_intrinsic_charge_e": -0.31}], "angles_degrees": {"N–Ga–O": [79]}, "centre's_charge_e": {"intrinsic": 0.31, "Bader": 0.65}, "dipole_moment_D": 3.94, "highest_filled_level_eV": -5.86, "orbital_gap_eV": 5.25, "zero_point_energy_kJ_per_mol": 523.4, "entropy_at_298_K_J_per_mol_K": 440, "strongest_harmonic_infrared_bands_[cm⁻¹,km/mol]": [[623, 53], [2996, 101], [3010, 68], [3045, 52], [3136, 76]], "atoms_Å": "Ga 0.000 0.000 0.000; O -0.836 0.759 -1.469; C -0.203 1.615 -2.370; C -1.231 2.579 -2.954; C 0.404 0.800 -3.513; C 0.840 2.462 -1.608; N 1.607 1.699 -0.625; C 1.906 2.485 0.562; C 2.834 1.129 -1.158; H -1.989 2.016 -3.499; H -0.772 3.296 -3.641; H -1.727 3.128 -2.152; H 1.056 0.011 -3.139; H -0.402 0.313 -4.064; H 0.969 1.426 -4.209; H 0.279 3.218 -1.055; H 1.507 2.991 -2.301; H 2.543 3.350 0.330; H 2.423 1.861 1.293; H 0.981 2.845 1.013; H 3.292 0.481 -0.409; H 2.628 0.535 -2.045; H 3.555 1.913 -1.428"}}, {"species": "Ga", "name": "gallium atom", "formula": "Ga", "spin": "doublet", "⟨S²⟩_in_ωB97M-V": 0.753, "spins_tried": ["doublet", "quartet"], "in_PBE0-D3(BJ)": {"centre's_intrinsic_spin_population": 1.0, "dipole_moment_D": 0.0, "highest_filled_level_eV": -3.76, "orbital_gap_eV": 1.87, "zero_point_energy_kJ_per_mol": 0.0, "entropy_at_298_K_J_per_mol_K": 169, "atoms_Å": "Ga 0.000 0.000 0.000"}}, {"species": "dmamp", "name": "1-dimethylamino-2-methyl-2-propoxyl radical", "formula": "C6H14NO", "smiles": "CN(C)CC(C)(C)[O]", "spin": "doublet", "⟨S²⟩_in_ωB97M-V": 0.758}], "notes_on_the_results": {"doubts": ["The DFT code warned of dmamp in CCSD(T) (large singles), so that method's value is less sure."]}, "run_times": ["search over shapes, conformers and spins, with the learned potential OrbMol-v2, 2 runs (22 to 23 atoms): 64 to 70 s each on 4 vCPUs (AMD EPYC, Intel Xeon).", "PBE0-D3(BJ) relaxations and vibrations, in the DFT code, 2 runs (22 to 23 atoms): 129 to 474 s each on 8 vCPUs (AMD EPYC).", "single points in four functionals, with PBE0's charges and bond orders, in the DFT code, 2 runs (22 to 23 atoms): 93 to 203 s each on 8 vCPUs (AMD EPYC).", "PBE0-D3(BJ) relaxations and vibrations, in the DFT code (1 atoms): 8 s on 4 vCPUs (AMD EPYC).", "single points in four functionals, with PBE0's charges and bond orders, in the DFT code (1 atoms): 12 s on 4 vCPUs (AMD EPYC).", "CCSD(T) in a triple-zeta basis, and MP2 in a quadruple-zeta one, in the DFT code, 2 runs (22 to 23 atoms): 667 to 1,587 s each on 32 vCPUs (AMD EPYC).", "CCSD(T) in a triple-zeta basis, and MP2 in a quadruple-zeta one, in the DFT code (1 atoms): 7 s on 4 vCPUs (AMD EPYC).", "CCSD(T) in a triple-zeta basis, and MP2 in a quadruple-zeta one, in the DFT code, in which at least one calculation stopped for want of memory (22 atoms): 692 s on 16 vCPUs (AMD EPYC).", "PBE0-D3(BJ) single points of the two unrelaxed fragments, in the DFT code (22 atoms): 17 s on 8 vCPUs (AMD EPYC)."]}